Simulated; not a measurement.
{"series": "Adatoms on Cu(100) with Ga in a quarter of its top layer", "what_changes": "the adatom", "about": "These values are gathered from the members' own records, and the series may have further members that aren't given here. A pair of members is compared in the methods that have both. The methods disagree on it if two put it in opposite orders, each by more than any stated margin, and it's otherwise too close to tell if one is within that margin. Signs are counted likewise. A percentage is null where the mean size is within the margin. Agreement between methods doesn't show that they're right.", "quantities": [{"quantity": "barrier for hopping, in the easiest direction, in eV", "methods_and_checks": ["Plane-wave PAW in the DFT code. Sites and paths were searched on a learned potential that was corrected to each member's first method, and were converged in every semilocal one, while any hybrid's values are single points. A barrier for hopping is the highest saddle on the lowest route that was found from the adatom's lowest site to a copy of it, less that site's energy. On flat faces, mostly of metals, r²SCAN+rVV10's barriers have a median error of 26% against 87 measurements, which misses our mark of 20%. No strained, capped, alloyed or partly covered metal was among them."], "members": [{"member": "Co", "r²SCAN+rVV10": 0.646, "PBEsol": 0.822, "RPBE": 0.624}, {"member": "Cu", "r²SCAN+rVV10": 0.602, "PBEsol": 0.595, "RPBE": 0.494}, {"member": "Mo", "note": "Its own record lists a doubt, and the adatom is only metastable on the surface. A rearranged structure has an adsorption energy of -3.62 eV in r²SCAN+rVV10.", "r²SCAN+rVV10": 0.469, "PBEsol": 0.63, "RPBE": 0.471}, {"member": "Ru", "r²SCAN+rVV10": 0.878, "PBEsol": 0.954, "RPBE": 0.869}, {"member": "W", "note": "Its own record lists a doubt, and the adatom is only metastable on the surface. A rearranged structure has an adsorption energy of -4.99 eV in r²SCAN+rVV10.", "r²SCAN+rVV10": 0.692, "PBEsol": 0.925, "RPBE": 0.685}], "agreement": {"margin": 0.02, "all methods": {"on_each_member's_sign": {"agree": 5, "disagree": 0}, "on_each_pair's_order": {"agree": 9, "disagree": 1}}, "PBEsol against r²SCAN+rVV10": {"on_each_member's_sign": {"agree": 5, "disagree": 0}, "on_each_pair's_order": {"agree": 9, "disagree": 1}, "mean_difference": 0.128, "mean_absolute_difference_as_percent_of_the_mean_size": 19.9, "mean_absolute_difference_in_changes_between_members_as_percent_of_their_mean_size": 63.9}, "RPBE against r²SCAN+rVV10": {"on_each_member's_sign": {"agree": 5, "disagree": 0}, "on_each_pair's_order": {"agree": 10, "disagree": 0}, "mean_difference": -0.0288, "mean_absolute_difference_as_percent_of_the_mean_size": 4.5, "mean_absolute_difference_in_changes_between_members_as_percent_of_their_mean_size": 25.9}}}, {"quantity": "barrier for exchange with a surface atom, in eV", "methods_and_checks": ["Plane-wave PAW in the DFT code. Sites and paths were searched on a learned potential that was corrected to each member's first method, and were converged in every semilocal one, while any hybrid's values are single points. In an exchange the adatom takes a surface atom's place, and that atom becomes the adatom. On flat faces, mostly of metals, r²SCAN+rVV10's barriers have a median error of 26% against 87 measurements, which misses our mark of 20%. No strained, capped, alloyed or partly covered metal was among them."], "members": [{"member": "Co", "r²SCAN+rVV10": 0.64, "PBEsol": 0.462, "RPBE": 0.423}, {"member": "Cu", "r²SCAN+rVV10": 0.568, "PBEsol": 0.56, "RPBE": 0.444}, {"member": "Mo", "note": "Its own record lists a doubt, and the adatom is only metastable on the surface. A rearranged structure has an adsorption energy of -3.62 eV in r²SCAN+rVV10.", "r²SCAN+rVV10": 0.609, "PBEsol": 0.471, "RPBE": 0.435}, {"member": "Ru", "r²SCAN+rVV10": 0.595, "PBEsol": 0.449, "RPBE": 0.415}, {"member": "W", "note": "Its own record lists a doubt, and the adatom is only metastable on the surface. A rearranged structure has an adsorption energy of -4.99 eV in r²SCAN+rVV10.", "r²SCAN+rVV10": 0.359, "PBEsol": 0.298, "RPBE": 0.25}], "agreement": {"margin": 0.02, "all methods": {"on_each_member's_sign": {"agree": 5, "disagree": 0}, "on_each_pair's_order": {"agree": 4, "disagree": 3, "too_close_to_tell": 3}}, "PBEsol against r²SCAN+rVV10": {"on_each_member's_sign": {"agree": 5, "disagree": 0}, "on_each_pair's_order": {"agree": 4, "disagree": 3, "too_close_to_tell": 3}, "mean_difference": -0.106, "mean_absolute_difference_as_percent_of_the_mean_size": 19.2, "mean_absolute_difference_in_changes_between_members_as_percent_of_their_mean_size": 70.5}, "RPBE against r²SCAN+rVV10": {"on_each_member's_sign": {"agree": 5, "disagree": 0}, "on_each_pair's_order": {"agree": 4, "disagree": 2, "too_close_to_tell": 4}, "mean_difference": -0.161, "mean_absolute_difference_as_percent_of_the_mean_size": 29.0, "mean_absolute_difference_in_changes_between_members_as_percent_of_their_mean_size": 45.1}}}, {"quantity": "adsorption energy, in eV", "methods_and_checks": ["Plane-wave PAW in the DFT code. Sites and paths were searched on a learned potential that was corrected to each member's first method, and were converged in every semilocal one, while any hybrid's values are single points. An adsorption energy is from the clean slab and the free atom, and is negative where the atom binds. Against 26 measured adsorption energies of metal atoms, nearly all on metals, r²SCAN+rVV10's median error is 26% (0.53 eV; always guessing the measured median gives 15%), and it binds too strongly in 21. That misses our mark of 10%."], "members": [{"member": "Co", "r²SCAN+rVV10": -3.398, "PBEsol": -3.759, "RPBE": -2.687}, {"member": "Cu", "r²SCAN+rVV10": -3.343, "PBEsol": -3.308, "RPBE": -2.474}, {"member": "Mo", "note": "Its own record lists a doubt, and the adatom is only metastable on the surface. A rearranged structure has an adsorption energy of -3.62 eV in r²SCAN+rVV10.", "r²SCAN+rVV10": -2.631, "PBEsol": -3.149, "RPBE": -2.222}, {"member": "Ru", "r²SCAN+rVV10": -4.053, "PBEsol": -4.747, "RPBE": -3.455}, {"member": "W", "note": "Its own record lists a doubt, and the adatom is only metastable on the surface. A rearranged structure has an adsorption energy of -4.99 eV in r²SCAN+rVV10.", "r²SCAN+rVV10": -3.46, "PBEsol": -4.142, "RPBE": -3.029}], "agreement": {"margin": 0.02, "all methods": {"on_each_member's_sign": {"agree": 5, "disagree": 0}, "on_each_pair's_order": {"agree": 10, "disagree": 0}}, "PBEsol against r²SCAN+rVV10": {"on_each_member's_sign": {"agree": 5, "disagree": 0}, "on_each_pair's_order": {"agree": 10, "disagree": 0}, "mean_difference": -0.444, "mean_absolute_difference_as_percent_of_the_mean_size": 13.6, "mean_absolute_difference_in_changes_between_members_as_percent_of_their_mean_size": 60.1}, "RPBE against r²SCAN+rVV10": {"on_each_member's_sign": {"agree": 5, "disagree": 0}, "on_each_pair's_order": {"agree": 10, "disagree": 0}, "mean_difference": 0.604, "mean_absolute_difference_as_percent_of_the_mean_size": 17.9, "mean_absolute_difference_in_changes_between_members_as_percent_of_their_mean_size": 40.5}}}]}